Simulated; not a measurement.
{"series": "Guests making the same hops into vacancies of amorphous Co₂₀Fe₆₀B₂₀: hop 3, between sites of Fe", "what_changes": "the guest", "about": "These values are gathered from the members' own records, and the series may have further members that aren't given here. A pair of members is compared in the methods that have both. The methods disagree on it if two put it in opposite orders, each by more than any stated margin, and it's otherwise too close to tell if one is within that margin. Signs are counted likewise. A percentage is null where the mean size is within the margin. Agreement between methods doesn't show that they're right.", "quantities": [{"quantity": "the energy of putting the guest on that site, against both elements, in eV", "methods_and_checks": ["Plane-wave PAW DFT, on paths that a learned potential proposed, in cells of 100 to 120 atoms that learned potentials quenched. The other methods are single points on them, and PBEsol's and RPBE's are scaled to their own volumes. This missed its check. In 16 cases in Pd–Cu–Si and Fe–Ni–B glasses, changes between guests in the main method's mean activation over the host's own atom were set against those in measured activation energies of diffusion (as tabulated by Faupel et al., Rev. Mod. Phys., 2003). They were off by a mean of 0.92 eV, or 105% of their measured size, and 20 of the 45 over 0.3 eV had the right sign. No barrier, binding, substitution energy or vacancy's energy was checked by itself. Sites differ, and one guest's barriers in one host scatter by a median 60% of their mean."], "members": [{"member": "Li"}, {"member": "Be"}, {"member": "B"}, {"member": "Na"}, {"member": "Mg"}, {"member": "Al"}, {"member": "Si"}, {"member": "P"}, {"member": "K"}, {"member": "Ti"}, {"member": "V"}, {"member": "Cr"}, {"member": "Mn"}, {"member": "Co"}, {"member": "Ni"}, {"member": "Zn"}, {"member": "Ga"}, {"member": "Ge"}, {"member": "Y"}, {"member": "Zr"}, {"member": "Nb"}, {"member": "Mo"}, {"member": "Ru"}, {"member": "Rh"}, {"member": "Pd"}, {"member": "Ag"}, {"member": "In"}, {"member": "Sn"}, {"member": "Sb"}, {"member": "La"}, {"member": "Hf"}, {"member": "Ta"}, {"member": "W"}, {"member": "Re"}, {"member": "Ir"}, {"member": "Pt"}, {"member": "Au"}, {"member": "Bi"}]}, {"quantity": "the guest's binding to the vacancy, positive where they attract, in eV", "methods_and_checks": ["Plane-wave PAW DFT, on paths that a learned potential proposed, in cells of 100 to 120 atoms that learned potentials quenched. The other methods are single points on them, and PBEsol's and RPBE's are scaled to their own volumes. This missed its check. In 16 cases in Pd–Cu–Si and Fe–Ni–B glasses, changes between guests in the main method's mean activation over the host's own atom were set against those in measured activation energies of diffusion (as tabulated by Faupel et al., Rev. Mod. Phys., 2003). They were off by a mean of 0.92 eV, or 105% of their measured size, and 20 of the 45 over 0.3 eV had the right sign. No barrier, binding, substitution energy or vacancy's energy was checked by itself. Sites differ, and one guest's barriers in one host scatter by a median 60% of their mean."], "members": [{"member": "Li"}, {"member": "Be"}, {"member": "B"}, {"member": "Na"}, {"member": "Mg"}, {"member": "Al"}, {"member": "Si"}, {"member": "P"}, {"member": "K"}, {"member": "Ti"}, {"member": "V"}, {"member": "Cr"}, {"member": "Mn"}, {"member": "Co"}, {"member": "Ni"}, {"member": "Zn"}, {"member": "Ga"}, {"member": "Ge"}, {"member": "Y"}, {"member": "Zr"}, {"member": "Nb"}, {"member": "Mo"}, {"member": "Ru"}, {"member": "Rh"}, {"member": "Pd"}, {"member": "Ag"}, {"member": "In"}, {"member": "Sn"}, {"member": "Sb"}, {"member": "La"}, {"member": "Hf"}, {"member": "Ta"}, {"member": "W"}, {"member": "Re"}, {"member": "Ir"}, {"member": "Pt"}, {"member": "Au"}, {"member": "Bi"}]}, {"quantity": "the hop's barrier, in eV", "methods_and_checks": ["Plane-wave PAW DFT, on paths that a learned potential proposed, in cells of 100 to 120 atoms that learned potentials quenched. The other methods are single points on them, and PBEsol's and RPBE's are scaled to their own volumes. This missed its check. In 16 cases in Pd–Cu–Si and Fe–Ni–B glasses, changes between guests in the main method's mean activation over the host's own atom were set against those in measured activation energies of diffusion (as tabulated by Faupel et al., Rev. Mod. Phys., 2003). They were off by a mean of 0.92 eV, or 105% of their measured size, and 20 of the 45 over 0.3 eV had the right sign. No barrier, binding, substitution energy or vacancy's energy was checked by itself. Sites differ, and one guest's barriers in one host scatter by a median 60% of their mean."], "members": [{"member": "Li"}, {"member": "Be"}, {"member": "B"}, {"member": "Na"}, {"member": "Mg"}, {"member": "Al"}, {"member": "Si"}, {"member": "P"}, {"member": "K"}, {"member": "Ti"}, {"member": "V"}, {"member": "Cr"}, {"member": "Mn"}, {"member": "Fe"}, {"member": "Co"}, {"member": "Ni"}, {"member": "Zn"}, {"member": "Ga"}, {"member": "Ge"}, {"member": "Y"}, {"member": "Zr"}, {"member": "Nb"}, {"member": "Mo"}, {"member": "Ru"}, {"member": "Rh"}, {"member": "Pd"}, {"member": "Ag"}, {"member": "In"}, {"member": "Sn"}, {"member": "Sb"}, {"member": "La"}, {"member": "Hf"}, {"member": "Ta"}, {"member": "W"}, {"member": "Re"}, {"member": "Ir"}, {"member": "Pt"}, {"member": "Au"}, {"member": "Bi"}]}, {"quantity": "the energy of forming the vacancy beside the guest and making the hop, over that for the host's own atom, in eV", "methods_and_checks": ["Plane-wave PAW DFT, on paths that a learned potential proposed, in cells of 100 to 120 atoms that learned potentials quenched. The other methods are single points on them, and PBEsol's and RPBE's are scaled to their own volumes. This missed its check. In 16 cases in Pd–Cu–Si and Fe–Ni–B glasses, changes between guests in the main method's mean activation over the host's own atom were set against those in measured activation energies of diffusion (as tabulated by Faupel et al., Rev. Mod. Phys., 2003). They were off by a mean of 0.92 eV, or 105% of their measured size, and 20 of the 45 over 0.3 eV had the right sign. No barrier, binding, substitution energy or vacancy's energy was checked by itself. Sites differ, and one guest's barriers in one host scatter by a median 60% of their mean."], "members": [{"member": "Li"}, {"member": "Be"}, {"member": "B"}, {"member": "Na"}, {"member": "Mg"}, {"member": "Al"}, {"member": "Si"}, {"member": "P"}, {"member": "K"}, {"member": "Ti"}, {"member": "V"}, {"member": "Cr"}, {"member": "Mn"}, {"member": "Co"}, {"member": "Ni"}, {"member": "Zn"}, {"member": "Ga"}, {"member": "Ge"}, {"member": "Y"}, {"member": "Zr"}, {"member": "Nb"}, {"member": "Mo"}, {"member": "Ru"}, {"member": "Rh"}, {"member": "Pd"}, {"member": "Ag"}, {"member": "In"}, {"member": "Sn"}, {"member": "Sb"}, {"member": "La"}, {"member": "Hf"}, {"member": "Ta"}, {"member": "W"}, {"member": "Re"}, {"member": "Ir"}, {"member": "Pt"}, {"member": "Au"}, {"member": "Bi"}]}]}